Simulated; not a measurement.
{"step": "Rh(C2H4)2(Cp)* → Rh(C2H4)2* + (Cp)*", "abbreviations": {"Cp": "cyclopentadienyl, C5H5"}, "face": "RhAl(110)", "about": "Part of a network of reactions for the thermal atomic layer deposition of RhAl on itself. The slab was cut from the crystal at rev-vdW-DF2's lattice (a = 2.990 Å), and is 6.4 Å thick, with its lowest 50% of atoms held and Al and Rh outermost. In rev-vdW-DF2 it had the lowest surface energy of 8 endings of 5 low-index faces that aren't polar, each in its smallest cell, at chemical potentials midway between those of the film's equilibria with its two neighbouring solids. In rev-vdW-DF2's tests of this slab with Cl, CO and an adatom, a finer k-mesh than the energies' moved an energy of adsorption by up to 0.04 eV (2.3%), a wider cell (where the site was the same) by 0.009 eV (0.5%), and more held layers by 0.06 eV (3.7%), where the percentages are of those energies' mean size.", "method": "Plane-wave PAW DFT in our DFT code. rev-vdW-DF2 made the structures and vibrations, from starts that learned potentials proposed, and r²SCAN+rVV10, optB88-vdW and RPBE are single points on those structures. optB88-vdW is close kin to rev-vdW-DF2, so their agreement shows little, and RPBE has no dispersion, so it binds large fragments too weakly. A star marks what is adsorbed. Each fragment is alone in its cell on a clean face, where a film that grows is crowded and rough. Energies are electronic, with no zero-point energy unless they say so. The slab is Al56Rh56, with its lowest 56 atoms held, in a cell of 1.77 nm² by 27.5 Å, with a dipole correction. Its k-mesh is 2×2 shifted for structures and 2×2 shifted for energies, which are extrapolated from a Gaussian smearing of 0.2 eV. Each energy had a search for lower electronic states. rev-vdW-DF2's also tested for a magnet, and the other methods have spin only where it found one. Wavenumbers are with the slab held still, so by the reduced mass the stretch of a bond to one of its atoms is too low, by up to about half where that atom is much the lighter. Reactants and products are each at their lowest found, and apart, from runs that aren't among those timed here. For a metal complex that any cycle doses, a whole silane, H2, O2, O3 and N2O, that is only among the forms in which it lands from the gas. Free molecules and solids were relaxed in rev-vdW-DF2 too, in cells and meshes of their own, and each method has one cutoff for them and the slab. Atoms count as bonded within 1.22 times the sum of their covalent radii plus 0.1 Å, and hollows of different stacking aren't told apart.", "search": "The learned potential PET-MAD began 32 scans, and refined the lowest, which it also tried at 24 other places. Another learned potential climbed from 32 copies of the lowest tops. DFT tried 4 of the lowest paths, and a lower one may exist. Moves between sites and conformers are taken to be faster than the step. One calculator jumped between all these structures, which is the likely cause of any warning on its trajectory's energy.", "known_errors": ["Against 15 barriers of small molecules on Ru, Rh, Ir and NiAl, derived from measurements (three are those of functionals that match molecular beams, one of them RPBE), the mean absolute error was 0.41 eV (46% of the mean size) in rev-vdW-DF2, 0.50 (55%) in r²SCAN+rVV10, 0.35 (39%) in optB88-vdW and 0.16 (18%) in RPBE. On average rev-vdW-DF2 put the 7 from the gas 0.56 eV (77%) too low, the 5 splittings on the surface 0.29 eV (31%) too low and the 3 recombinations 0.28 eV (22%) too high. In rev-vdW-DF2, 29 differences between them of over 0.2 eV (0.87 on average) were 58% off, and 86% had the right sign. So rev-vdW-DF2 missed our pass mark (0.2 eV and 25%, with differences under 50% off and 85% right in sign). RPBE met it. Trends between faces are barely tested. No measured case had a halogen, a precursor or a large ligand, or was on Mo or a silicide.", "In all 26 whole reactions that were checked against tabulated enthalpies (of metal halides, carbonyls and RuO₄), all four methods put the way from the gaseous precursor to the film too far uphill, by a mean 1.6 to 1.9 eV a molecule (47% to 57% of the mean size). Their spread doesn't show this error, and how it's shared among the steps is unknown.", "A random 162 steps were searched again on PET-MAD alone, about three times as hard and from another seed. In rev-vdW-DF2 its top was over 0.1 eV lower (about 14% of a typical barrier) in 24, and that much higher in 11. Only 10 of the lower ones were converged saddles that lead to the products, and those were at most 0.5 eV lower.", "As a test of the program alone, VASP made r²SCAN+rVV10 single points on the same structures for 1099 steps of smaller fragments without spin. Its barriers differed from our DFT code's by a mean 0.004 eV (0.6% of their mean size), and by at most 0.03."], "outcome": "The top is a saddle that was converged on DFT's forces, with a negative curvature along its mode. DFT relaxations from its two sides gave the structures before and after it. Those could stop at 0.05 eV/Å, so either may be a shelf and no true minimum. The saddle's mode hardly changes the reacting Rh–C distance, so it's mainly another motion, such as a turn, a slide or an approach to the slab.", "top_above_the_reactants_eV": {"rev-vdW-DF2": 1.08, "r²SCAN+rVV10": 1.08, "optB88-vdW": 1.11, "RPBE": 1.46, "range": "0.38 eV, 32% of their mean size (0.03 eV without RPBE)"}, "top_above_the_free_molecule_eV": {"rev-vdW-DF2": 0.3, "r²SCAN+rVV10": 0.13, "optB88-vdW": 0.27, "RPBE": 1.72, "range": "1.59 eV, 263% of their mean size (0.17 eV without RPBE)", "signs": "agree"}, "reaction_energy_eV": {"rev-vdW-DF2": -1.51, "r²SCAN+rVV10": -1.64, "optB88-vdW": -1.46, "RPBE": -0.77, "range": "0.87 eV, 65% of their mean size (0.18 eV without RPBE)", "signs": "agree"}, "rates": {"about": "By transition-state theory, at kT/h over the highest in free energy of the top and the two sides, with no tunnelling, diffusion or count of equivalent paths. Where two fragments meet, a constant is per site, and is to be multiplied by both coverages. The adsorbate's atoms vibrate harmonically on a rigid slab, with imaginary modes and those under 50 cm⁻¹ raised to that, which understates the entropy of what is loosely bound.", "°C": [200, 300, 400], "forward": {"rev-vdW-DF2_zero_point_change_to_the_top_eV": -0.11, "rev-vdW-DF2_prefactor_over_the_top_at_300_°C_per_s": "1.9e+12", "log10_rate_constant_per_s": {"rev-vdW-DF2": [1.9, 3.7, 5.0], "r²SCAN+rVV10": [1.9, 3.7, 5.0], "optB88-vdW": [1.6, 3.5, 4.8], "RPBE": [-2.1, 0.4, 2.2], "range": [4.0, 3.3, 2.8], "range_without_RPBE": [0.3, 0.2, 0.2]}}, "backward": {"rev-vdW-DF2_zero_point_change_to_the_top_eV": -0.03, "rev-vdW-DF2_prefactor_over_the_top_at_300_°C_per_s": "2.3e+12", "log10_rate_constant_per_s": {"rev-vdW-DF2": [-15.0, -10.2, -6.9], "r²SCAN+rVV10": [-16.2, -11.3, -7.8], "optB88-vdW": [-14.7, -10.0, -6.7], "RPBE": [-11.1, -7.0, -4.1], "range": [5.1, 4.3, 3.7], "range_without_RPBE": [1.5, 1.3, 1.1]}}, "from_the_gas": {"about": "Of an ideal gas that is trapped at every collision, and then either leaves or takes this step, on 15 sites a nm².", "collisions_per_site_and_s_at_10_Pa": [5400.0, 4900.0, 4500.0], "log10_chance_per_collision": {"rev-vdW-DF2": [-7.7, -7.1, -6.7], "r²SCAN+rVV10": [-5.9, -5.6, -5.4], "optB88-vdW": [-7.3, -6.8, -6.4], "RPBE": [-22.8, -19.5, -17.3], "range": [16.9, 13.9, 11.9], "range_without_RPBE": [1.8, 1.5, 1.3]}}}, "in_rev-vdW-DF2": {"apart": {"Rh(C2H4)2(Cp)*": "C to 1 Rh", "Rh(C2H4)2*": "Rh to 2 Al and 2 Rh", "(Cp)*": "C to 1 Rh (×3)"}, "along_the_path": {"before": {"eV_against_the_top_on_the_structures_mesh": -1.09, "parting_Rh1–C22_Å": 2.21, "bonded": "C to 1 Rh"}, "top": {"eV_against_the_top_on_the_structures_mesh": 0.0, "parting_Rh1–C22_Å": 2.13, "bonded": "C to 1 Rh (×3); H to 1 Rh"}, "after": {"eV_against_the_top_on_the_structures_mesh": -2.34, "parting_Rh1–C22_Å": 4.64, "bonded": "Rh to 2 Al and 2 Rh; C to 1 Al (×3); C to 1 Rh"}}, "at_the_top": {"bonds_to_the_slab_Å": {"C14–Rh(s)": [2.23], "C16–Rh(s)": [2.3], "C22–Rh(s)": [2.52], "H23–Rh(s)": [1.99]}, "own_bonds_Å": {"Rh1–C2": 2.11, "Rh1–C5": 2.1, "C2–C5": 1.41, "Rh1–C8": 2.17, "Rh1–C11": 2.16, "C8–C11": 1.39, "Rh1–C14": 2.46, "C14–C16": 1.44, "C16–C18": 1.46, "C18–C20": 1.38, "Rh1–C22": 2.13, "C14–C22": 1.49, "C20–C22": 1.46}, "bader_charge_e": -0.2, "bader_charges_e": {"Rh1": 0.42, "C2": -0.07, "C5": -0.07, "C8": -0.09, "C11": -0.1, "C14": -0.21, "C16": -0.11, "C18": -0.1, "C20": -0.09, "C22": -0.21}, "work_function_eV": {"clean": 5.02, "with_it": 4.27}, "d_band_centre_of_the_bonded_atoms_when_clean_eV": -1.62, "largest_move_of_a_slab_atom_Å": 0.17, "wavenumbers_cm-1": "39i 31 35 54 61 86 93 110 127 154 170 202 223 272 350 373 413 438 464 572 590 613 677 736 749 753 790 798 803 829 850 872 884 909 924 937 945 953 959 979 996 1035 1083 1176 1179 1192 1198 1237 1250 1296 1340 1419 1424 1457 1488 1506 2518 2697 2979 3001 3017 3026 3061 3077 3096 3101 3105 3106 3124", "structure_Å": "Rh1 0.00 0.00 3.59; C2 1.72 0.18 4.81; H3 2.39 -0.66 4.62; H4 1.44 0.32 5.85; C5 1.65 1.26 3.89; H6 1.34 2.25 4.22; H7 2.29 1.27 3.00; C8 -1.13 1.07 5.11; H9 -1.80 0.34 5.57; H10 -0.46 1.59 5.80; C11 -1.41 1.61 3.86; H12 -0.96 2.55 3.52; H13 -2.31 1.31 3.30; C14 -0.54 -1.77 1.97; H15 -1.35 -1.04 2.23; C16 -0.73 -3.18 2.22; H17 -1.68 -3.60 2.55; C18 0.56 -3.72 2.64; H19 0.73 -4.76 2.92; C20 1.50 -2.71 2.68; H21 2.56 -2.83 2.90; C22 0.88 -1.45 2.29; H23 1.49 -0.61 1.82; Rh(s) -0.98 -2.70 -0.01; Rh(s) 1.45 -1.02 -0.12"}}, "notes": ["Rh(C2H4)2(Cp)* is taken as it lands from the gas, with no full bond from its Rh to the slab. A form with one may be much lower, and may be the one in which it lands on another face.", "Whatever has over nine atoms other than H is in a wider cell than the rest. Each energy is taken against its own cell's clean slab.", "In RPBE the reactant lies above the free molecule at this structure, so that method's rates here mean little."], "run_times": ["a search for a fragment's poses with the learned potential PET-MAD (135 atoms): 940 s on 16 vCPUs (AMD EPYC).", "a search for a step's saddles with the learned potential PET-MAD (135 atoms): 5,569 s on 16 vCPUs (Intel Xeon).", "rev-vdW-DF2 search for a saddle and its ends in our DFT code, with the learned potential PET-MAD choosing the steps, 2 runs (135 atoms): 755 to 27,696 s each on 16 vCPUs (AMD EPYC, Intel Xeon).", "rev-vdW-DF2 relaxation of a slab in our DFT code (112 atoms): 67 s on 16 vCPUs (AMD EPYC).", "rev-vdW-DF2 single point on a slab in our DFT code, with a search for lower electronic states, 3 runs (112 to 135 atoms): 45 to 2,031 s each on 16 vCPUs (AMD EPYC, Intel Xeon).", "r²SCAN+rVV10 single point on a slab in our DFT code, with a search for lower electronic states, 2 runs (112 to 135 atoms): 139 to 249 s each on 16 vCPUs (AMD EPYC).", "optB88-vdW single point on a slab in our DFT code, with a search for lower electronic states, 2 runs (112 to 135 atoms): 38 to 52 s each on 16 vCPUs (AMD EPYC).", "RPBE single point on a slab in our DFT code, with a search for lower electronic states, 2 runs (112 to 135 atoms): 48 to 168 s each on 16 vCPUs (AMD EPYC, Intel Xeon).", "searches for saddles and their ends with a learned potential, and not DFT (135 atoms): 44 s on one shared H100.", "rev-vdW-DF2 force constants of an adsorbate by finite differences in our DFT code, 4 runs (135 atoms): 1,288 to 2,412 s each on 16 vCPUs (Intel Xeon)."]}